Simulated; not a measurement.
{"formula": "HfS2", "space_group": "P2_1/m", "property": "effective masses", "method": {"name": "r²SCAN without spin–orbit coupling or phonons, as the bare bands' conductivity masses, averaged over each edge's carriers at 300 K", "program": "The DFT code and BoltzTraP2 26.3.1", "known_error": "In our tests against HSE06 with spin–orbit coupling, r²SCAN's mean masses were 8% off for the electrons of 12 semiconductors and 13% off for the holes of nine, which were mostly too light."}, "notes": ["A carrier's mass is the harmonic mean over directions.", "The distance to the next band is the least at one k-point, among the states within 0.1 eV of the edge.", "Coordinates of k are in the reciprocal axes of the conventional cell.", "The remaining notes are on the crystal's structure and ground state.", "The gap in r²SCAN is typically 20 to 30% too narrow, by our tests."], "values": {"electron_mass_mₑ": 0.44, "electron_masses_by_direction_mₑ": {"at 4° from c": 0.19, "along b": 1.2, "at 4° from the normal to the bc plane": 1.2}, "electron_density_of_states_mass_mₑ": 0.64, "effective_density_of_conduction_states_at_300_K_per_cm3": 1.3e+19, "conduction_bottom_at": "zone-boundary point k = (0.5, 0, 0)", "distance_to_the_next_conduction_band_eV": 0.61, "hole_mass_mₑ": 0.76, "hole_masses_by_direction_mₑ": {"along b": 0.5, "at 22° from the normal to the bc plane": 0.84, "at 8° from [10−1]": 1.4}, "hole_density_of_states_mass_mₑ": 1.2, "effective_density_of_valence_states_at_300_K_per_cm3": 3.4e+19, "valence_top_at": "near k = (0.13, 0, −0.47)", "distance_to_the_next_valence_band_eV": 0.45}, "structure": {"cell": {"a": 5.064, "b": 3.813, "c": 6.559, "beta": 107.84}, "sites": [["Hf", "2e", 0.1412, 0.25, 0.274], ["S", "2e", 0.7253, 0.25, 0.4321], ["S", "2e", 0.7335, 0.25, 0.9334]], "relaxed_in": "r²SCAN", "starting_structure": "a calculated one from the Alexandria database"}, "ground_state": {"method": "r²SCAN", "program": "dft", "energy_above_hull_meV_per_atom": 80, "magnetic_order": "none"}, "notes_on_the_results": {"notes": ["The remaining notes are on the crystal's structure and ground state.", "The crystal lies 80 meV per atom above another structure of this formula, one from the Materials Project in space group P-3m1."]}, "run_times": {"this_property": ["r²SCAN single point with band energies, 4 runs (6 atoms, 72 k-points): from 5 s (bands at 1 k-point) to 15 s (bands at 282 k-points) on 4 vCPUs (AMD EPYC), summing to 42 s.", "r²SCAN single point with band energies, 2 runs (6 atoms, 72 k-points, bands at 320 k-points): 7 to 9 s each on 16 vCPUs (AMD EPYC).", "BoltzTraP2, band interpolation and Boltzmann transport (6 atoms, 3 bands, 618 irreducible k-points): 11 s on 4 vCPUs (AMD EPYC).", "Together these used 7.8 vCPU-minutes."]}}